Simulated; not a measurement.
{"film": "hydrogenated amorphous silicon carbonitride (SiCN:H) with 21% H", "guest": "V", "method": "Plane-wave PAW DFT in our DFT code, at Γ, in fixed periodic cells with one added atom of the guest. Many starts were proposed by a learned potential, and r²SCAN found every structure here, with a cutoff of 330 eV, coarse grids and a held total spin. Energies are single points at those structures, with a free spin and the program's search for lower electronic states, in r²SCAN, r²SCAN+rVV10 and PBEsol at 570 eV, and in HSE06 and DD-PBE0 at 510 eV. (The cutoffs are smooth, and the program's warnings quote their upper ends, 10% higher.) Another method may prefer another site, spin or path than r²SCAN's. DD-PBE0 is PBE0 with 1/ε∞ of exact exchange, here 0.23. A full shell with a wide gap was tested for a magnetic state only in r²SCAN. There is no spin–orbit coupling, and no thermal or zero-point term. A cell's highest filled and lowest empty Kohn–Sham levels are given where they lie at the guest, shifted for its images, which can put them outside the gap.", "cells": "The film is modelled by 5 periodic cells, with no surface, which were chosen from 12 for a low energy and a wide gap. Each was built from chosen groups, with no dangling bond, by Wooten, Winer and Weaire's bond switching on our own rough springs, at a chosen 2.35 g/cm³, so its chemistry is assumed, and a deposited film has more defects. The learned potential PET-MAD-S 1.6 then relaxed each, with or without a brief anneal, and kept whichever of 60 or more local disturbances lowered it, and r²SCAN+rVV10 relaxed it to zero stress. This record uses 2 of them. Once relaxed, the first has one twofold N.", "check_against_measurements": "We found no measured energy of solution or charge level to check these against. Ten ions' bonds in silica, two silicate glasses and As₂Se₃ were a mean of 3.7% from those in X-ray absorption, and mostly too long, which missed our mark of 3%. The measured ions have compensating charges nearby, which these lack, and six are in a glass of another composition.", "known_errors": "Cells scatter by a median 0.14 eV, and in 10 trials another seed's first search moved the stablest energy by a mean of 0.15 eV (each about 6% of a typical one), and at worst by 0.65 eV. In cells four times as large, 9 energies at charge +1 moved by a mean of 0.02 eV (about 1%), 16 at +2 by 0.10 eV (2%), and 10 at higher charges by 0.25 eV (5%), and at worst by 0.53 eV. About a tenth of charged sites have a potential that is centred away from the guest, and can be further off. VASP's r²SCAN, at the same structures, differed from 21 energies of solution by a mean of 0.04 eV (1.5%). A search twice as hard found a site over 0.1 eV lower for 16 of 81 charges, and ended that much higher for 3. Real films have rarer and deeper sites, and other defects, than a few small cells do, and their density may differ.", "film_alone": {"atoms_in_a_cell": {"Si": 46, "N": 32, "C": 26, "H": 28}, "density_g_per_cm3": 2.51, "r²SCAN_permittivity_at_Γ_as_a_median_of_three_cells": {"static": 7.48, "optical": 4.29}, "gap_at_Γ_eV": {"r²SCAN": 3.16, "r²SCAN+rVV10": 3.14, "PBEsol": 2.68, "HSE06": 3.91, "DD-PBE0": 4.5}, "flaws_summed_over_these_cells": {"N with 2 bonds": 1, "C with 5 bonds": 1, "Si with 5 bonds": 1, "N with 4 bonds": 1}}, "definitions": "An energy of solution is that of moving one atom from its own crystal (bcc V, relaxed in each semilocal method on a dense mesh), or from the vacuum, to the lowest site found in a cell. Any electrons go to or from the middle of that method's gap. A real contact sets another Fermi level, and each eV higher adds the charge × 1 eV, so a negative energy needn't mean that the metal dissolves. A charge is the whole cell's, and needn't be the guest's oxidation state. Its images are corrected by Kumagai and Oba's scheme. Charges from 0 to +4 were tried. A learned potential relaxed over 100 starts in a cell, in its voids and its bonds, and at each charge r²SCAN relaxed the lowest few and some others. In cell 2 r²SCAN also started from low sites found there for Y. The guest replaces no atom, so a slow reaction with the film could end lower. A charge has values only if r²SCAN leaves no loose electron, hole or spin in the film in at least half of the cells, though the film's own bonds may take up or give a pair of electrons. A level under 0 or over the gap lies in a band. Two of the film's atoms count as bonded up to 0.33 Å over their covalent radii's sum, unless both are Si, Ge, B or P and they share two or more N, O or C neighbours. A bond is listed as broken or made only if their distance also changes by over 0.5 Å, and a metal's contacts with metals, Si or Ge aren't listed.", "stablest_charge_at_mid-gap": {"r²SCAN": "0", "r²SCAN+rVV10": "0", "PBEsol": "0", "HSE06": "0", "DD-PBE0": "0"}, "its_mean_energy_of_solution_eV": {"from_its_crystal": {"r²SCAN": -1.27, "r²SCAN+rVV10": -1.33, "PBEsol": -0.28}, "from_the_free_atom": {"r²SCAN": -5.92, "r²SCAN+rVV10": -6.24, "PBEsol": -6.25, "HSE06": -5.44, "DD-PBE0": -5.46}}, "references'_moments_μB": {"the_free_atom": 5.0}, "mean_charge_levels_over_the_valence_edge_eV": {"r²SCAN": {"+4/+3": -0.24, "+3/+1": -0.2, "+1/0": 1.19}, "r²SCAN+rVV10": {"+4/+3": -0.24, "+3/+1": -0.2, "+1/0": 1.19}, "PBEsol": {"+4/+1": -0.23, "+1/0": 1.26}, "HSE06": {"+4/+3": -0.03, "+3/+1": 0.37, "+1/0": 1.64}, "DD-PBE0": {"+4/+3": 0.29, "+3/+1": 0.66, "+1/0": 1.95}}, "methods_agree_on": {"the_stablest_charge": true, "the_sign_from_its_crystal": true, "the_sign_from_the_free_atom": true}, "by_charge": {"0": {"mean_from_its_crystal_eV": {"r²SCAN": -1.27, "r²SCAN+rVV10": -1.33, "PBEsol": -0.28}, "mean_from_the_free_atom_eV": {"r²SCAN": -5.92, "r²SCAN+rVV10": -6.24, "PBEsol": -6.25, "HSE06": -5.44, "DD-PBE0": -5.46}, "r²SCAN_lowest_sites": {"cell 1": {"from_its_crystal_eV": -2.07, "film's_bonds_changed": {"broken": {"Si–N": 4, "Si–H": 1, "Si–C": 1}, "made": {"Si–N": 2, "Si–H": 1, "Si–C": 1}}, "neighbours_Å": "N 2.01, N 2.01, N 2.26, N 2.41", "guest's_Bader_charge_e": 1.38, "cell's_moment_μB": 3.0, "guest's_Hirshfeld_moment_μB": 2.66, "highest_filled_level": {"over_the_film's_valence_edge_eV": 1.7, "share_on_the_guest": 0.78}}, "cell 2": {"from_its_crystal_eV": -0.47, "film's_bonds_changed": {"broken": {"Si–N": 2, "Si–C": 1}}, "neighbours_Å": "H 1.96, N 2.11, N 2.12, Si 2.37, C 2.44, Si 2.51", "guest's_Bader_charge_e": 1.16, "cell's_moment_μB": 3.0, "guest's_Hirshfeld_moment_μB": 2.31, "highest_filled_level": {"over_the_film's_valence_edge_eV": 0.98, "share_on_the_guest": 0.7}, "lowest_empty_level": {"over_the_film's_valence_edge_eV": 2.37, "share_on_the_guest": 0.29}, "atoms_within_3.6_Å_of_the_guest_xyz": "H -0.62 1.78 -0.53; N -1.14 -0.37 -1.73; N 0.21 -2.11 0.11; Si -1.06 -0.47 2.07; C 1.87 -0.32 1.53; Si -0.84 1.28 -1.98; Si 2.49 0.24 -0.02; N 2.32 -0.99 -1.21; Si 1.07 -1.99 1.68; N 0.88 1.21 -2.51; Si 1.40 -2.50 -1.12; Si -1.53 -2.70 0.30; Si 1.54 -0.46 -2.69; N -2.40 -1.56 1.33; H -1.85 2.20 1.43; H -2.93 1.60 0.19; Si -1.17 -1.93 -2.49; H 0.41 1.33 3.07; C -0.15 -1.89 2.96"}}}, "+1": {"mean_from_its_crystal_eV": {"r²SCAN": -0.88, "r²SCAN+rVV10": -0.95, "PBEsol": -0.19}, "mean_from_the_free_atom_eV": {"r²SCAN": -5.53, "r²SCAN+rVV10": -5.86, "PBEsol": -6.17, "HSE06": -5.13, "DD-PBE0": -5.16}, "r²SCAN_lowest_sites": {"cell 1": {"from_its_crystal_eV": -1.83, "charge_correction_in_that_eV": 0.25, "film's_bonds_changed": {"broken": {"Si–N": 4, "Si–H": 1, "Si–C": 1}, "made": {"Si–N": 2, "Si–H": 1, "Si–C": 1}}, "neighbours_Å": "N 1.85, N 1.89, N 2.23, N 2.31", "guest's_Bader_charge_e": 1.68, "cell's_moment_μB": 2.0, "guest's_Hirshfeld_moment_μB": 1.89, "lowest_empty_level": {"over_the_film's_valence_edge_eV": 1.15, "share_on_the_guest": 0.73}}, "cell 2": {"from_its_crystal_eV": 0.07, "charge_correction_in_that_eV": 0.23, "film's_bonds_changed": {"broken": {"Si–N": 2, "Si–C": 1}}, "neighbours_Å": "H 1.98, N 2.00, N 2.06, N 2.35, C 2.44, Si 2.46, Si 2.53", "guest's_Bader_charge_e": 1.36, "cell's_moment_μB": 2.0, "guest's_Hirshfeld_moment_μB": 1.75, "highest_filled_level": {"over_the_film's_valence_edge_eV": -0.31, "share_on_the_guest": 0.63}, "lowest_empty_level": {"over_the_film's_valence_edge_eV": 1.21, "share_on_the_guest": 0.63}, "atoms_within_3.6_Å_of_the_guest_xyz": "H -0.67 1.82 -0.40; N -1.16 -0.27 -1.61; N 0.10 -2.04 0.24; N 1.99 -0.74 -1.00; C 1.79 -0.20 1.66; Si -1.11 -0.38 2.16; Si -0.91 1.42 -1.87; Si 2.49 0.40 0.16; Si 1.01 -1.89 1.80; N 0.79 1.38 -2.43; Si 1.29 -2.40 -1.01; Si 1.39 -0.31 -2.60; Si -1.64 -2.61 0.42; N -2.46 -1.42 1.42; Si -1.25 -1.84 -2.39; H -1.90 2.33 1.53; H -3.00 1.71 0.29; H 0.34 1.47 3.20; C 0.65 -2.16 -2.75; C -0.21 -1.77 3.07"}}}, "+2": {"mean_from_its_crystal_eV": {"r²SCAN+rVV10": 1.26, "PBEsol": 2.07}, "mean_from_the_free_atom_eV": {"r²SCAN+rVV10": -3.65, "PBEsol": -3.9, "HSE06": -3.3, "DD-PBE0": -3.3}, "r²SCAN_lowest_sites": {"cell 1": {"charge_correction_in_that_eV": 0.77, "film's_bonds_changed": {"broken": {"Si–N": 3, "Si–H": 1, "Si–C": 1}, "made": {"Si–N": 3, "Si–H": 2, "Si–C": 1}}, "neighbours_Å": "H 1.79, H 2.03, N 2.09, N 2.22, N 2.23", "guest's_Bader_charge_e": 1.36, "cell's_moment_μB": 3.0, "guest's_Hirshfeld_moment_μB": 2.45, "highest_filled_level": {"over_the_film's_valence_edge_eV": 0.31, "share_on_the_guest": 0.64}}, "cell 2": {"from_its_crystal_eV": 1.62, "charge_correction_in_that_eV": 0.9, "film's_bonds_changed": "none", "neighbours_Å": "N 2.16, N 2.18, N 2.25, N 2.34, Si 2.60, N 2.66", "guest's_Bader_charge_e": 1.43, "cell's_moment_μB": 3.0, "guest's_Hirshfeld_moment_μB": 2.66, "highest_filled_level": {"over_the_film's_valence_edge_eV": -0.67, "share_on_the_guest": 0.83}, "lowest_empty_level": {"over_the_film's_valence_edge_eV": 1.58, "share_on_the_guest": 0.61}, "atoms_within_3.6_Å_of_the_guest_xyz": "N 1.51 1.45 -0.54; N -0.73 -0.02 -2.06; N -1.73 1.28 0.65; N 2.09 -0.94 -0.48; H 2.37 -0.50 0.40; Si -0.89 -1.83 -1.61; H 2.21 1.41 0.21; N -1.05 -2.44 0.09; H -1.51 1.47 1.63; H 0.71 -0.99 2.50; Si 2.26 0.31 -1.76; Si -3.34 0.34 0.65; Si -1.84 2.93 -0.14; Si -1.73 1.35 -2.76; Si 1.39 3.14 -0.96; C 0.59 -2.71 -2.24"}}}, "+3": {"mean_from_its_crystal_eV": {"r²SCAN": 2.68, "r²SCAN+rVV10": 2.59, "PBEsol": 3.01}, "mean_from_the_free_atom_eV": {"r²SCAN": -1.97, "r²SCAN+rVV10": -2.33, "PBEsol": -2.97, "HSE06": -1.97, "DD-PBE0": -1.99}, "r²SCAN_lowest_sites": {"cell 1": {"from_its_crystal_eV": 2.43, "charge_correction_in_that_eV": 1.82, "film's_bonds_changed": {"broken": {"Si–N": 3, "Si–H": 1, "Si–C": 1}, "made": {"Si–N": 3, "Si–H": 2, "Si–C": 1}}, "neighbours_Å": "H 1.73, N 1.89, H 2.07, N 2.16, N 2.21", "guest's_Bader_charge_e": 1.61, "cell's_moment_μB": 2.0, "guest's_Hirshfeld_moment_μB": 1.82, "highest_filled_level": {"over_the_film's_valence_edge_eV": -1.38, "share_on_the_guest": 0.47}, "lowest_empty_level": {"over_the_film's_valence_edge_eV": 0.17, "share_on_the_guest": 0.62}}, "cell 2": {"from_its_crystal_eV": 2.94, "charge_correction_in_that_eV": 1.74, "film's_bonds_changed": {"broken": {"Si–N": 2, "Si–C": 1}, "made": {"Si–N": 1}}, "neighbours_Å": "H 1.83, N 1.93, C 2.11, H 2.12, N 2.21, N 2.25", "guest's_Bader_charge_e": 1.63, "cell's_moment_μB": 2.0, "guest's_Hirshfeld_moment_μB": 1.76, "highest_filled_level": {"over_the_film's_valence_edge_eV": -1.11, "share_on_the_guest": 0.53}, "lowest_empty_level": {"over_the_film's_valence_edge_eV": 0.33, "share_on_the_guest": 0.69}, "atoms_within_3.6_Å_of_the_guest_xyz": "H 0.65 -1.62 0.53; N 0.68 0.54 1.72; C -1.07 1.72 -0.58; H 0.60 -1.21 -1.64; N 2.05 0.16 -0.82; N -1.97 -0.98 -0.51; Si 1.22 -1.11 1.88; H 2.49 0.43 0.06; Si -2.48 0.59 -1.03; H -2.49 -1.33 0.29; C -0.08 -1.58 -2.42; Si 1.70 1.61 -1.72; H 2.01 2.39 0.39; Si -0.21 3.19 0.14; C 1.49 2.86 -0.44; Si -1.60 -2.29 -1.72; Si -1.03 2.07 -2.39; Si 1.18 2.08 2.44; C 0.57 1.45 -3.11; H -0.81 -1.80 2.87; Si -0.54 -0.14 -3.54"}}}, "+4": {"mean_from_its_crystal_eV": {"r²SCAN": 4.5, "r²SCAN+rVV10": 4.4, "PBEsol": 4.51}, "mean_from_the_free_atom_eV": {"r²SCAN": -0.15, "r²SCAN+rVV10": -0.52, "PBEsol": -1.46, "HSE06": 0.02, "DD-PBE0": -0.02}, "r²SCAN_lowest_sites": {"cell 1": {"from_its_crystal_eV": 3.39, "charge_correction_in_that_eV": 3.14, "film's_bonds_changed": {"broken": {"Si–N": 5, "Si–H": 1, "Si–C": 1}, "made": {"Si–N": 4, "Si–H": 2, "Si–C": 1}}, "neighbours_Å": "N 1.76, N 1.76, N 2.15, N 2.22", "guest's_Bader_charge_e": 1.88, "cell's_moment_μB": 1.0, "guest's_Hirshfeld_moment_μB": 1.03, "lowest_empty_level": {"over_the_film's_valence_edge_eV": -1.38, "share_on_the_guest": 0.75}, "atoms_within_3.6_Å_of_the_guest_xyz": "N -1.35 0.44 -1.04; N 0.99 1.44 0.20; N -0.95 -0.06 1.93; N 1.07 0.24 -1.93; H -1.02 -1.07 2.15; Si 2.16 1.20 -1.08; Si -0.52 0.41 -2.63; Si -2.36 1.81 -0.75; Si 1.70 2.39 1.38; Si 0.26 0.60 3.19; N 3.22 -0.05 -0.66; Si -2.80 0.57 1.93"}, "cell 2": {"from_its_crystal_eV": 5.6, "charge_correction_in_that_eV": 3.23, "film's_bonds_changed": {"broken": {"Si–N": 2, "Si–C": 1}, "made": {"Si–N": 1}}, "neighbours_Å": "N 1.80, H 1.88, C 1.98, N 2.19, H 2.22, N 2.27", "guest's_Bader_charge_e": 1.77, "cell's_moment_μB": 1.0, "guest's_Hirshfeld_moment_μB": 1.02, "lowest_empty_level": {"over_the_film's_valence_edge_eV": -1.12, "share_on_the_guest": 0.61}, "atoms_within_3.6_Å_of_the_guest_xyz": "N 0.65 0.40 1.63; H 0.60 -1.72 0.45; C -1.07 1.55 -0.62; N 2.02 0.04 -0.85; H 0.57 -1.34 -1.67; N -1.91 -1.10 -0.53; Si 1.20 -1.30 1.81; H 2.52 0.34 -0.01; Si -2.51 0.43 -1.07; H -2.37 -1.45 0.31; Si 1.71 1.48 -1.79; C -0.09 -1.73 -2.46; H 2.01 2.26 0.34; Si -0.19 3.08 0.10; C 1.49 2.72 -0.50; Si -1.03 1.93 -2.45; Si 1.19 1.99 2.40; Si -1.60 -2.44 -1.76; C 0.56 1.30 -3.15; H -0.84 -1.96 2.83"}}}}, "doubts": ["Some of these results are doubtful; see the notes after them."], "notes_on_the_results": {"doubts": ["No lower charge than the stablest was tried.", "At charge 0 in cell 1, the guest binds to or undoes a flaw of the cell's own (N with 2 bonds), which may hold some of the charge, and may be rarer in a real film.", "At charge 0 in cell 2, the guest binds to or undoes a flaw of the cell's own (N with 4 bonds, Si with 5 bonds), which may hold some of the charge, and may be rarer in a real film.", "At charge +1 in cell 1, the guest binds to or undoes a flaw of the cell's own (N with 2 bonds), which may hold some of the charge, and may be rarer in a real film.", "At charge +1 in cell 2, the guest binds to or undoes a flaw of the cell's own (N with 4 bonds, Si with 5 bonds), which may hold some of the charge, and may be rarer in a real film.", "At charge +2 in cell 1, the guest binds to or undoes a flaw of the cell's own (N with 2 bonds), which may hold some of the charge, and may be rarer in a real film.", "At charge +2 in cell 1, the film ends 1.94 eV lower in r²SCAN once the guest is taken out again, and that gain isn't counted.", "At charge +3 in cell 1, the guest binds to or undoes a flaw of the cell's own (N with 2 bonds), which may hold some of the charge, and may be rarer in a real film.", "At charge +3 in cell 1, the film ends 1.94 eV lower in r²SCAN once the guest is taken out again, and that gain isn't counted.", "At charge +3 in cell 2, the guest binds to or undoes a flaw of the cell's own (N with 4 bonds, Si with 5 bonds), which may hold some of the charge, and may be rarer in a real film.", "At charge +4 in cell 1, the guest binds to or undoes a flaw of the cell's own (N with 2 bonds), which may hold some of the charge, and may be rarer in a real film.", "At charge +4 in cell 1, the charge may only just stay at the guest, as it didn't in the search's first look, which can have been at another site.", "At charge +4 in cell 1, the film ends 1.12 eV lower in r²SCAN once the guest is taken out again, and that gain isn't counted.", "At charge +4 in cell 2, the guest binds to or undoes a flaw of the cell's own (N with 4 bonds, Si with 5 bonds), which may hold some of the charge, and may be rarer in a real film."]}, "run_times": ["the guest's starting places, by geometry alone, 2 runs: 12 to 14 s each on 4 vCPUs (AMD EPYC 9755).", "relaxations with a learned potential, and not DFT, 20 runs (133 atoms): 5 to 25 s each on one shared H100.", "relaxations at each charge, in r²SCAN at the searches' cutoff, in our DFT code, 2 runs (133 atoms): 264 to 320 s each on one H100.", "relaxations at each charge, in r²SCAN at the searches' cutoff, in our DFT code, 6 runs (133 atoms): 124 to 1,805 s each on 4 vCPUs (AMD EPYC 9755).", "single points in r²SCAN, then r²SCAN+rVV10, then PBEsol, with the search for lower states, in our DFT code, 12 runs (132 to 133 atoms): 62 to 318 s each on 8 vCPUs (AMD EPYC, AMD EPYC 9755).", "single points in HSE06, then DD-PBE0, with the search for lower states, in our DFT code, 2 runs (132 atoms): 12 s each on one H200.", "relaxations of the film with the guest taken out, in r²SCAN at the searches' cutoff, in our DFT code, 2 runs (132 atoms): 572 to 651 s each on 4 vCPUs (AMD EPYC 9755).", "single points in r²SCAN, with the search for lower states, in our DFT code, 2 runs (132 atoms): 193 to 295 s each on 8 vCPUs (AMD EPYC 9755).", "single points in HSE06, then DD-PBE0, with the search for lower states, in our DFT code, 10 runs (133 atoms): 28 to 47 s each on one H100.", "the free atom in r²SCAN, in our DFT code (1 atoms): 92 s on 8 vCPUs (AMD EPYC).", "the free atom in r²SCAN+rVV10, in our DFT code (1 atoms): 97 s on 8 vCPUs (AMD EPYC).", "the free atom in PBEsol, in our DFT code (1 atoms): 85 s on 8 vCPUs (AMD EPYC).", "the free atom in HSE06, in our DFT code (1 atoms): 114 s on 8 vCPUs (AMD EPYC).", "the free atom in DD-PBE0, in our DFT code (1 atoms): 277 s on 8 vCPUs (AMD EPYC 9755).", "the guest's own crystal, relaxed in r²SCAN, in our DFT code (1 atoms): 15 s on 8 vCPUs (AMD EPYC).", "the guest's own crystal, relaxed in r²SCAN+rVV10, in our DFT code (1 atoms): 14 s on 8 vCPUs (AMD EPYC).", "the guest's own crystal, relaxed in PBEsol, in our DFT code (1 atoms): 9 s on 8 vCPUs (AMD EPYC)."]}